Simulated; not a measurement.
{"formula": "Ag4Au3", "space_group": "Immm", "property": "orbital make-up of the electronic states", "method": {"name": "r²SCAN, with Löwdin's projections of the states", "program": "our DFT code", "known_error": "In our tests on 61 crystals, our DFT code and VASP agreed within 0.05 eV on a centre and 1 point on a share nine times in ten, but another choice of orbitals often changes a share by 10 to 60% of itself, and typically moves a centre by 0.1 eV, or by 0.3 for an early metal's d and 0.7 for a metal's p."}, "notes": ["Our DFT code projects the states on free atoms' orbitals, made orthogonal by Löwdin's method, and our own script averages over energy, so counts and shares are approximate.", "A shell's centre is the mean energy of the middle 80% of its filled states, over all its element's atoms, and its marks are the means around their 10% and 90% points. Its count includes its share of the bonds, so a formally empty shell has one too.", "Energies are from the Fermi level, and states are counted down to −12 eV. A shell may have gaps between its marks, so its centre is a mean and needn't be a level. Weight in a distant band can pull a mark far out, and the centre too.", "Densities of states are of both spins, and are converged to about 5%, except beside narrow peaks and in dips. Those at the Fermi level are averaged over about 0.1 eV, so beside a steep edge they take in its tail.", "These states are calculated without spin–orbit coupling, which would split Au 5d."], "caution": "Some of these results are doubtful; see the notes after them.", "values": {"filled_shells": {"Ag 4d": {"electrons_per_atom": 9.9, "centre_eV": -4.66, "lower_mark_eV": -6.2, "upper_mark_eV": -3.0}, "Au 5d": {"electrons_per_atom": 9.8, "centre_eV": -4.33, "lower_mark_eV": -6.2, "upper_mark_eV": -2.7}}, "states_at_the_fermi_level_per_eV_per_atom": 0.24, "mean_states_per_eV_per_atom_in_ranges_from_the_fermi_level": {"−1.5 to 0 eV": 0.24, "−0.3 to 0 eV": 0.24, "0 to 0.3 eV": 0.26, "0 to 1.5 eV": 0.25}, "shares_at_the_fermi_level_percent": {"Au 5d": 12, "Ag 4d": 10, "the rest": 79}, "states_at_the_fermi_level_per_eV_per_atom_of_its_element": {"Ag 4d": 0.04, "Au 5d": 0.065}}, "structure": {"cell": {"a": 2.884, "b": 4.152, "c": 20.298}, "sites": [["Ag", "4i", 0, 0, 0.2856], ["Ag", "4i", 0, 0, 0.4285], ["Au", "2a", 0, 0, 0], ["Au", "4i", 0, 0, 0.1434]], "relaxed_in": "r²SCAN", "starting_structure": "a calculated one from the Alexandria database"}, "ground_state": {"method": "r²SCAN", "program": "our DFT code", "energy_above_hull_meV_per_atom": 0, "magnetic_order": "none"}, "notes_on_the_results": {"notes": ["Within 1.5 eV of the Fermi level the density of states, per eV and atom and averaged over about 0.1 eV, is highest (0.27) at +0.15 eV. Within 1.5 eV of the Fermi level it is lowest (0.23) at −1.30 eV.", "The rest of the states lies in shells that aren't named, such as most elements' outer s, or in no orbital, as between the atoms. At the Fermi level it is so large that the named shells are a poor description. Most metals' empty p shells aren't projected on, so their neighbours' counts and shares take in part of that weight."]}, "run_times": {"this_property": ["Our DFT code, r²SCAN single point with density of states (7 atoms, 12×12×12 k-mesh, 23×23×23 k-mesh for the density of states): 48 s on 16 vCPUs (AMD EPYC)."]}}